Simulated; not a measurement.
{"formula": "PdAuSb4", "space_group": "P2_1/c", "property": "Mössbauer parameters", "of": {"nucleus": "121Sb"}, "method": {"name": "r²SCAN", "program": "dft", "known_error": "In our tests its isomer shifts missed 16 measured ones by 0.5 mm/s on average, and its quadrupole couplings missed 83 measured ones of various elements, three of them Sb's, by 10% in the median."}, "notes": ["The parameters are for atoms at rest. Velocities are for the γ ray of 37.13 keV. The coupling is eQVzz, for the ground level's tabulated quadrupole moment Q of −543 mb (Stone, IAEA, INDC(NDS)-0833, 2021). A site's number counts its element's sites in the structure's order.", "The isomer shift is against InSb, from the density at the nucleus by a straight line that is fitted to the measured shifts of 16 sites. In our tests that line put InSb itself at +0.47 mm/s, and not at zero. How well it ranks similar crystals hasn't been tested.", "Spin–orbit coupling is left out, which can move the gradients at and beside Au and Sb. In our tests it moved some heavy elements' by next to nothing, and Bi's in Bi₂Se₃ by over half.", "Where the asymmetry is near 1, the signs and Vzz's axis say little."], "caution": "Some of these results are doubtful; see the notes after them.", "values": {"sites": {"Sb1": {"isomer_shift_mm_per_s": -1.49, "quadrupole_coupling_mm_per_s": 2.87, "Vzz_1e21_V_per_m2": -6.55, "asymmetry": 0.66, "Vzz_axis": "at 29° to its shortest bond (to Pd)"}, "Sb2": {"isomer_shift_mm_per_s": -1.68, "quadrupole_coupling_mm_per_s": 2.46, "Vzz_1e21_V_per_m2": 5.62, "asymmetry": 1.0}}, "mean_isomer_shift_mm_per_s": -1.59}, "structure": {"cell": {"a": 6.625, "b": 6.626, "c": 6.624, "beta": 90.25}, "sites": [["Pd", "2a", 0, 0, 0], ["Au", "2d", 0.5, 0, 0.5], ["Sb", "4e", 0.1168, 0.1287, 0.3716], ["Sb", "4e", 0.3681, 0.6206, 0.3795]], "relaxed_in": "r²SCAN", "starting_structure": "a calculated one from the Alexandria database"}, "ground_state": {"method": "r²SCAN", "program": "dft", "energy_above_hull_meV_per_atom": 0, "magnetic_order": "none"}, "notes_on_the_results": {"notes": ["At Sb1, a coarser mesh of k-points changes the quadrupole coupling by 0.15 mm/s.", "At Sb2 the asymmetry is so near 1 that the quadrupole coupling and Vzz have no sign.", "By Löwdin's projections, Sb1's valence shell holds 1.76 s and 3.29 p electrons, of which the p orbital along the axis of Vzz holds 1.15 electrons, and the two across it 1.07 each on average; Sb2's valence shell holds 1.78 s and 3.31 p electrons, of which the p orbital along the axis of Vzz holds 1.13 electrons, and the two across it 1.09 each on average. These counts move charge from anions to cations, so they compare only between sites with like neighbours, and to about 0.03 electron. In our tests an imbalance of under 0.2 electron followed the gradient poorly. In a few test crystals an s electron was worth about −19 mm/s of shift, and a p electron +1."]}, "run_times": {"this_property": ["r²SCAN single point with electric field gradients, 2 runs (12 atoms): 18 s (320 k-points) and 30 s (640 k-points) on 16 vCPUs (AMD EPYC).", "r²SCAN single point (12 atoms, 320 k-points): 26 s on 16 vCPUs (AMD EPYC).", "Together these used 20 vCPU-minutes."]}}